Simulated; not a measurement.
{"material": "amorphous SiO₂/largely crystalline HfO₂ with an oxide layer of 75% Pm and 25% Eu", "family": "dipole layers between amorphous silica and largely crystalline hafnia", "design": {"dopant": "Eu", "codopant": "Pm", "share": 75}, "added_cations_1e14_per_cm2": {"Eu": 1.81, "Pm": 5.44}, "method": "Learned potentials made this structure. NEP89 quenched the two films, and PET-MAD relaxed them, and then, with every mass set to 25 u, melted the middle of the stack at 5000 K, held it at 3200 K for 4.5 ps, cooled it to 1400 K in 9 ps and then to 100 K, and relaxed it. r²SCAN in VASP at 420 eV (PAW, Γ point, dipole correction) then relaxed it for up to 12 steps, towards 0.12 eV/Å. Atoms tagged 0 stayed where the potentials put them, and those tagged 2 moved as one body. A threshold shift is the vacuum step of a blank, which is the same stack with a layer of HfO₂, less this stack's. The learned potential is poor for open 4f shells, so it melted Y in place of Eu, and only the DFT relaxation tells the two apart. There Eu is trivalent, with its 4f electrons held in the core, so their levels are left out of the gap. The learned potential is poor for open 4f shells, so it melted La in place of Pm, and only the DFT relaxation tells the two apart. There Pm is trivalent, with its 4f electrons held in the core, so their levels are left out of the gap. Our DFT code has no PAW file of Eu, Gd or Yb with 4f in the core, so VASP calculated these cells. The undoped ones are our DFT code's.", "check_against_measurements": "This method missed its check: for six elements, differences between mean shifts were 0.32 V off, where 0.25 was allowed and predicting no change gives 0.44. That supports a large change's direction, and not its size. The other quantities are unchecked. No measured shift was compared for Eu. No measured shift was compared for Pm.", "limits": "There is no silicon channel, gate metal or fixed charge, and the layer was put at the interface by hand. The potentials have no explicit long-range electrostatics. PET-MAD's energies favour large dipoles more than r²SCAN's do, so it probably exaggerates differences between layers. The slab's free faces can set its gap. The melt's height is fixed by an assumed volume for each oxide, which the added thickness mostly repeats.", "note": "This is one small glass. Its step scatters from glass to glass by 0.6 to 1.2 V, depending on the layer, so only the mean of many is a prediction. A state's shares are of its weight inside VASP's PAW spheres, and another division would give other shares.", "caution": "Some of these results are doubtful; see the notes after them.", "zero_of_the_shifts": "The blank only adds HfO₂ to HfO₂, which should shift nothing, yet its vacuum step lies 0.26 ± 0.05 V from that of the stack with no layer, for an unknown cause. So the zero of these shifts is unsure by about that much, and those from the blank were mostly more negative than the measured ones.", "threshold_shift_of_all_cells_V": {"mean": -0.5, "standard_error": 0.063, "cells": 128, "mean_from_the_stack_with_no_layer": -0.236}, "r2SCAN": {"vacuum_step_hafnia_less_silica_eV": -0.964, "slab_gap_eV": 4.086, "highest_filled_state_shares": {"O": 0.85, "Si": 0.0, "Hf": 0.04, "Pm": 0.03, "Eu": 0.09}, "lowest_empty_state_shares": {"O": 0.14, "Si": 0.0, "Hf": 0.85, "Pm": 0.01, "Eu": 0.01}, "threshold_shift_V": -0.653, "largest_force_left_eV_per_angstrom": 0.078, "dopants": {"Eu": {"effective_coordination_number": 5.5, "oxygen_bond_angstrom": 2.329, "share_of_its_oxygens_on_Si": 0.27, "share_of_its_oxygens_on_Hf": 0.73}, "Pm": {"effective_coordination_number": 5.42, "oxygen_bond_angstrom": 2.355, "share_of_its_oxygens_on_Si": 0.57, "share_of_its_oxygens_on_Hf": 0.46}}, "Si_O_Si_bridges": 42, "oxygens_on_one_Si": 12, "O_O_bonds": 0}, "structure_from_the_learned_potentials": {"cell_angstrom": [10.5, 10.5, 29.0], "elements": "O O O O Si O Si O O O O O Si O O Si Si Si O Si Si O O O Si O Si O O Si O O O Si O O O O O Si Si O O Si O O O O O Si Si O O O O O O Si Si O Si O O O Si Si O O Si O O Si O O Hf Hf O O O O O O O O O Hf Hf O Hf O Hf Hf Hf Hf O O Hf O Hf O O O O O O O O Hf Hf O Hf Hf Hf O O O Hf O O O O O O Hf O Hf O O O O O O Hf Hf O O O Hf O O O O Hf Hf Pm Eu O O O Eu Pm Pm O O Pm O O O O Pm O Pm O O", "tags": "10110000110111101011100100001110110111110001000101110100000011100101001011211212112221121211122221221211121222221122222121121111121221211112221211111111111111111111", "positions_angstrom": [[2.94, 7.354, 10.461], [8.443, 6.073, 7.651], [6.682, 5.064, 12.103], [9.002, 9.883, 13.498], [9.724, 2.888, 8.132], [2.887, 0.908, 7.837], [4.263, 3.494, 6.805], [10.034, 6.24, 5.641], [1.062, 9.113, 9.808], [2.602, 9.528, 12.002], [4.219, 4.968, 6.138], [9.056, 6.466, 10.224], [3.708, 1.729, 8.971], [5.232, 5.958, 9.96], [0.211, 6.718, 15.051], [7.697, 0.242, 5.662], [1.166, 4.113, 12.82], [8.454, 5.959, 6.018], [8.387, 1.974, 11.936], [3.406, 3.576, 10.921], [6.129, 4.757, 10.611], [3.634, 6.554, 8.0], [2.22, 6.694, 5.835], [0.097, 0.55, 11.793], [1.938, 1.7, 6.75], [7.77, 4.581, 5.428], [6.352, 8.117, 5.922], [4.83, 7.526, 5.777], [7.392, 4.506, 9.599], [5.274, 10.309, 10.211], [0.231, 3.233, 11.808], [3.028, 2.708, 6.049], [8.935, 8.926, 8.968], [8.746, 5.376, 9.108], [8.655, 2.882, 6.945], [9.605, 1.984, 9.567], [1.012, 5.726, 12.705], [8.147, 6.815, 13.424], [2.938, 2.102, 10.366], [9.814, 1.956, 11.232], [7.491, 9.409, 8.305], [9.236, 10.458, 5.219], [0.541, 7.594, 7.736], [2.563, 8.946, 10.529], [6.641, 9.567, 5.19], [3.904, 3.24, 8.397], [10.012, 4.357, 8.767], [6.693, 9.615, 9.703], [6.643, 8.289, 7.505], [3.664, 6.204, 9.59], [1.003, 7.081, 13.652], [3.882, 9.572, 9.75], [7.672, 0.173, 7.296], [2.737, 3.644, 12.42], [0.144, 10.117, 7.503], [0.609, 8.67, 5.335], [5.844, 3.1, 6.634], [0.024, 8.908, 8.584], [0.727, 7.261, 6.136], [7.322, 1.73, 5.11], [0.089, 9.99, 13.089], [5.045, 3.56, 10.942], [2.872, 4.868, 10.103], [1.306, 0.767, 5.578], [0.179, 10.134, 5.873], [6.634, 6.418, 12.999], [0.671, 2.4, 7.551], [2.421, 7.608, 14.194], [3.73, 6.478, 6.402], [7.495, 7.1, 5.376], [5.178, 1.138, 9.273], [7.357, 3.101, 6.016], [4.715, 5.414, 20.26], [1.981, 5.535, 20.041], [7.271, 7.208, 23.462], [3.365, 5.416, 18.557], [1.721, 8.944, 18.986], [8.418, 1.958, 23.89], [10.258, 0.326, 18.156], [8.745, 3.71, 22.077], [7.248, 8.719, 19.603], [10.024, 9.013, 20.241], [3.168, 5.455, 23.887], [0.771, 3.706, 21.884], [0.732, 8.958, 23.842], [0.882, 0.179, 19.768], [0.704, 3.832, 19.693], [8.42, 8.956, 23.89], [6.055, 3.837, 19.752], [6.019, 3.71, 21.877], [5.844, 10.181, 16.12], [3.571, 1.998, 18.15], [0.728, 7.21, 19.61], [7.271, 3.708, 23.463], [3.174, 8.962, 23.886], [5.978, 8.96, 23.831], [4.61, 8.96, 22.357], [6.189, 7.643, 12.016], [9.862, 8.959, 22.368], [3.173, 1.959, 23.886], [7.217, 6.145, 16.765], [3.49, 3.708, 22.069], [7.748, 0.565, 18.84], [4.773, 6.917, 18.208], [4.637, 0.487, 14.546], [3.494, 7.209, 22.077], [9.931, 8.979, 16.522], [4.61, 1.96, 22.356], [7.274, 0.207, 23.463], [0.729, 1.96, 23.845], [9.862, 1.959, 22.369], [2.024, 3.707, 23.467], [6.032, 0.056, 19.708], [2.684, 1.446, 16.5], [8.743, 7.212, 22.072], [5.974, 5.459, 23.834], [2.024, 7.208, 23.467], [6.02, 7.207, 21.875], [0.773, 7.211, 21.883], [7.323, 9.05, 16.953], [3.494, 0.211, 22.07], [10.062, 4.22, 17.663], [9.516, 7.216, 18.425], [2.028, 0.208, 23.468], [2.393, 1.463, 19.585], [5.906, 7.298, 19.821], [9.942, 5.344, 20.139], [10.265, 2.084, 20.19], [5.215, 1.949, 20.163], [0.726, 5.463, 23.835], [4.981, 0.426, 17.944], [8.416, 5.461, 23.886], [4.607, 5.458, 22.359], [5.199, 6.601, 16.218], [5.978, 1.961, 23.83], [4.787, 8.988, 20.272], [7.183, 5.689, 19.744], [8.466, 5.469, 18.225], [1.674, 6.613, 17.781], [8.746, 0.208, 22.077], [0.772, 0.207, 21.887], [6.021, 0.208, 21.877], [8.856, 9.239, 18.346], [9.858, 5.462, 22.362], [2.666, 1.557, 14.284], [8.45, 8.194, 15.183], [0.249, 8.307, 12.767], [6.636, 9.302, 14.404], [2.106, 3.749, 18.128], [1.244, 4.998, 16.244], [1.648, 8.764, 16.482], [7.001, 0.975, 13.388], [1.122, 3.659, 14.386], [4.677, 3.752, 18.284], [4.422, 8.73, 13.358], [5.466, 10.497, 11.78], [3.573, 5.437, 16.386], [7.566, 3.534, 18.49], [4.526, 8.469, 15.942], [8.42, 8.208, 11.461], [5.582, 6.372, 14.222], [8.761, 1.961, 17.338], [1.059, 10.404, 14.311], [7.155, 1.25, 15.768]]}, "structure_after_r2SCAN": {"cell_angstrom": [10.5, 10.5, 29.0], "elements": "O O O O Si O Si O O O O O Si O O Si Si Si O Si Si O O O Si O Si O O Si O O O Si O O O O O Si Si O O Si O O O O O Si Si O O O O O O Si Si O Si O O O Si Si O O Si O O Si O O Hf Hf O O O O O O O O O Hf Hf O Hf O Hf Hf Hf Hf O O Hf O Hf O O O O O O O O Hf Hf O Hf Hf Hf O O O Hf O O O O O O Hf O Hf O O O O O O Hf Hf O O O Hf O O O O Hf Hf Pm Eu O O O Eu Pm Pm O O Pm O O O O Pm O Pm O O", "tags": "10110000110111101011100100001110110111110001000101110100000011100101001011211212112221121211122221221211121222221122222121121111121221211112221211111111111111111111", "positions_angstrom": [[2.935, 7.384, 10.474], [8.443, 6.073, 7.651], [6.508, 5.099, 12.073], [8.723, 9.906, 13.123], [9.724, 2.888, 8.132], [2.887, 0.908, 7.837], [4.263, 3.494, 6.805], [10.034, 6.24, 5.641], [1.081, 9.141, 9.764], [2.567, 9.68, 11.894], [4.219, 4.968, 6.138], [8.96, 6.468, 10.227], [3.702, 1.731, 8.963], [5.193, 5.918, 9.895], [-0.008, 6.948, 14.802], [7.697, 0.242, 5.662], [0.962, 4.189, 12.603], [8.454, 5.959, 6.018], [8.247, 2.073, 11.866], [3.317, 3.587, 10.872], [6.068, 4.72, 10.565], [3.634, 6.554, 8.0], [2.22, 6.694, 5.835], [0.01, 0.694, 11.712], [1.938, 1.7, 6.75], [7.77, 4.581, 5.428], [6.352, 8.117, 5.922], [4.83, 7.526, 5.777], [7.36, 4.47, 9.589], [5.262, 10.303, 10.163], [0.072, 3.358, 11.534], [3.028, 2.708, 6.049], [8.932, 8.927, 8.975], [8.72, 5.363, 9.115], [8.655, 2.882, 6.945], [9.472, 1.958, 9.486], [0.86, 5.807, 12.533], [7.908, 6.885, 13.283], [2.884, 2.1, 10.326], [9.656, 2.031, 11.134], [7.491, 9.409, 8.305], [9.236, 10.458, 5.219], [0.541, 7.594, 7.736], [2.562, 8.984, 10.474], [6.641, 9.567, 5.19], [3.904, 3.24, 8.397], [10.012, 4.357, 8.767], [6.703, 9.62, 9.705], [6.643, 8.289, 7.505], [3.628, 6.222, 9.584], [0.836, 7.211, 13.4], [3.903, 9.54, 9.671], [7.672, 0.173, 7.296], [2.556, 3.655, 12.333], [0.144, 10.117, 7.503], [0.609, 8.67, 5.335], [5.844, 3.1, 6.634], [0.024, 8.908, 8.584], [0.727, 7.261, 6.136], [7.322, 1.73, 5.11], [-0.158, 10.04, 12.892], [4.954, 3.546, 10.919], [2.803, 4.892, 10.065], [1.306, 0.767, 5.578], [0.179, 10.134, 5.873], [6.389, 6.513, 12.849], [0.671, 2.4, 7.551], [2.243, 7.749, 13.932], [3.73, 6.478, 6.402], [7.495, 7.1, 5.376], [5.175, 1.141, 9.243], [7.357, 3.101, 6.016], [4.124, 5.779, 19.968], [1.39, 5.901, 19.776], [6.66, 7.571, 23.135], [2.805, 5.768, 18.31], [1.088, 9.236, 18.597], [7.808, 2.322, 23.563], [9.648, 0.7, 17.86], [8.134, 4.073, 21.75], [6.689, 9.104, 19.405], [9.46, 9.364, 19.934], [2.558, 5.818, 23.56], [0.16, 4.069, 21.557], [0.121, 9.321, 23.515], [0.314, 0.513, 19.429], [0.132, 4.18, 19.406], [7.809, 9.32, 23.563], [5.48, 4.209, 19.465], [5.409, 4.074, 21.55], [5.426, 10.446, 15.881], [3.118, 2.358, 17.829], [0.149, 7.55, 19.296], [6.66, 4.072, 23.136], [2.564, 9.325, 23.559], [5.368, 9.323, 23.504], [4.0, 9.324, 22.03], [5.997, 7.727, 11.838], [9.252, 9.322, 22.041], [2.563, 2.322, 23.559], [6.762, 6.41, 16.517], [2.879, 4.072, 21.742], [7.158, 0.893, 18.553], [4.246, 7.226, 17.915], [4.271, 0.61, 14.283], [2.884, 7.572, 21.75], [9.465, 9.222, 16.322], [3.999, 2.324, 22.029], [6.663, 0.57, 23.136], [0.119, 2.323, 23.518], [9.251, 2.323, 22.042], [1.413, 4.07, 23.14], [5.449, 0.399, 19.413], [2.362, 2.079, 16.076], [8.132, 7.575, 21.745], [5.363, 5.822, 23.507], [1.413, 7.572, 23.14], [5.41, 7.57, 21.548], [0.162, 7.574, 21.556], [6.774, 9.251, 16.81], [2.883, 0.574, 21.743], [9.536, 4.45, 17.444], [8.915, 7.532, 18.16], [1.418, 0.571, 23.141], [1.888, 1.622, 19.13], [5.36, 7.682, 19.52], [9.34, 5.675, 19.839], [9.739, 2.423, 19.878], [4.607, 2.309, 19.826], [0.115, 5.826, 23.508], [4.484, 0.758, 17.607], [7.806, 5.824, 23.559], [3.997, 5.821, 22.032], [4.711, 6.819, 15.98], [5.367, 2.324, 23.503], [4.195, 9.336, 19.943], [6.586, 6.046, 19.447], [7.957, 5.748, 18.043], [1.1, 6.849, 17.504], [8.136, 0.572, 21.75], [0.162, 0.571, 21.56], [5.411, 0.571, 21.55], [8.31, 9.587, 18.096], [9.247, 5.825, 22.035], [2.3, 1.591, 13.957], [7.978, 8.18, 15.144], [0.069, 8.397, 12.474], [6.357, 9.484, 14.249], [1.629, 4.046, 17.981], [0.84, 5.024, 15.956], [1.113, 8.778, 16.161], [6.865, 0.989, 13.229], [0.767, 3.662, 14.119], [4.179, 4.14, 17.969], [4.272, 8.86, 13.221], [5.4, 10.532, 11.723], [3.05, 5.719, 16.138], [7.038, 3.857, 18.304], [4.179, 8.692, 15.645], [8.232, 8.203, 11.377], [5.289, 6.561, 14.037], [8.187, 2.302, 17.178], [0.758, 10.398, 14.176], [6.805, 1.46, 15.524]]}, "notes_on_the_results": {"known_limit": "Where our DFT code holds a lanthanide's 4f shell in the core, it uses pslibrary's PAW files with an added f projector. That projector was set by agreement with VASP, so a repeat in VASP isn't wholly independent. "}, "run_times": ["melt and quench of 2 cells with the learned potential PET-MAD, 64 runs (164 atoms): 1,916 to 7,999 s each on 4 vCPUs (AMD EPYC, Intel Xeon).", "r²SCAN relaxation in VASP, 128 runs (164 atoms): 861 to 7,116 s each on 16 vCPUs (AMD EPYC, Intel Xeon).", "HSE06 single point in VASP, 4 runs (164 atoms): 1,146 to 2,007 s each on 16 vCPUs (AMD EPYC)."]}